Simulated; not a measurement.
{"formula": "BaFe2Nb2O9", "space_group": "Fmm2", "property": "magnetic ground state among collinear orders", "method": {"name": "r²SCAN+U (U = 2.5 eV on Fe)", "program": "dft", "known_error": "On oxides and halides with a U in our tests, it told rightly whether a magnet has a net moment or is an antiferromagnet in 158 of 184, missed measured ordered moments by 0.3 μB on average, and gave an order to 10 of 11 that really have none. Its competing phases and elements may have used any of our builds. Put on one zero, their energies agreed within 0.13 meV per atom in nine of ten, but about one magnetic run in fifty ended in another state."}, "notes": ["The moments are spins alone, and a site's is that within a sphere whose radius is about 0.4 of its atom's shortest bond.", "A label such as O3 counts that element's sites, in the structure's order.", "In our tests on oxides, the gap in r²SCAN with a U missed measured ones by 0.5 eV on average, and was about as often too wide as too narrow."], "caution": "Some of these results are doubtful; see the notes after them.", "values": {"magnetic_order": "antiferromagnetic", "kind_of_order_is_decided_in_this_method": true, "net_moment_μB_per_formula_unit": 0.0, "site_moments_μB": {"Fe": [3.72, -3.72], "O3": [0.21, -0.21]}, "list_of_orders": [{"order": "the ground state's order (spins opposed in half of the Fe–Fe pairs at 3.07 Å, all at 3.92 Å and all at 11.74 Å)", "energy_meV_per_magnetic_atom": -89}, {"order": "spins opposed in half of the Fe–Fe pairs at 3.07 Å, all at 3.92 Å and none at 11.74 Å", "energy_meV_per_magnetic_atom": -89}, {"order": "spins opposed in 1/4 of the Fe–Fe pairs at 3.07 Å, half at 3.92 Å and none at 11.74 Å", "energy_meV_per_magnetic_atom": -49}, {"order": "spins opposed in half of the Fe–Fe pairs at 3.07 Å, half at 3.92 Å and all at 11.74 Å", "energy_meV_per_magnetic_atom": -49}, {"order": "parallel spins", "energy_meV_per_magnetic_atom": 0}]}, "structure": {"cell": {"a": 5.538, "b": 26.069, "c": 5.547}, "sites": [["Ba", "4a", 0, 0, 0], ["Fe", "8c", 0, 0.2254, 0.494], ["Nb", "8c", 0, 0.084, 0.5062], ["O", "4a", 0, 0, 0.497], ["O", "8b", 0.25, 0.25, 0.244], ["O", "8c", 0, 0.1566, 0.4954], ["O", "16e", 0.2488, 0.0764, 0.2439]], "relaxed_in": "r²SCAN+U (U = 2.5 eV on Fe)", "starting_structure": "a calculated one from the Alexandria database"}, "ground_state": {"method": "r²SCAN+U", "program": "dft", "energy_above_hull_meV_per_atom": 107}, "notes_on_the_results": {"notes": ["By their coarse meshes of k-points, the list's energies can be several meV off.", "The crystal's structure is within 0.1 Å of space group I4/mmm.", "Spins are opposed in half of the Fe–Fe pairs at 3.05 Å and in all at 3.92 Å. The spins form alternating (011) layers, 2.7 Å apart. The pairs that O bridges at over 140° are Fe–O–Fe at 3.92 Å (144°), all opposed.", "This is the lowest state found from 12 collinear starts. The list's distances and energies, per Fe, are from rougher runs with fewer k-points, on the structure relaxed from parallel spins. With the two compared states relaxed and with the full k-points, this state lies 92 meV per Fe below parallel spins. The list leaves out further states, from −48 up."]}}